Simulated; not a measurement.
{"material": "amorphous SiO₂/largely crystalline HfO₂ with an oxide layer of 50% Li and 50% Sc", "family": "dipole layers between amorphous silica and largely crystalline hafnia", "design": {"dopant": "Sc", "codopant": "Li", "share": 50}, "added_cations_1e14_per_cm2": {"Li": 3.63, "Sc": 3.63}, "method": "Learned potentials made this structure. NEP89 quenched the two films, and PET-MAD relaxed them, and then, with every mass set to 25 u, melted the middle of the stack at 5000 K, held it at 3200 K for 4.5 ps, cooled it to 1400 K in 9 ps and then to 100 K, and relaxed it. r²SCAN at 500 eV (PAW, Γ point, dipole correction) then relaxed it for up to 12 steps, towards 0.12 eV/Å. Atoms tagged 0 stayed where the potentials put them, and those tagged 2 moved as one body. The undoped stacks' and crystalline oxides' values were calculated beforehand in the DFT code, with the same PAW files. A threshold shift is the vacuum step of a blank, which is the same stack with a layer of HfO₂, less this stack's.", "check_against_measurements": "This method missed its check: for six elements, differences between mean shifts were 0.32 V off, where 0.25 was allowed and predicting no change gives 0.44. That supports a large change's direction, and not its size. The other quantities are unchecked. No measured shift was compared for Li. Measured with Sc alone, in other stacks: −0.05 V for a whole film of its oxide, with fixed charge taken out (Adachi et al., ECS Transactions 11(4), 157, 2007).", "limits": "There is no silicon channel, gate metal or fixed charge, and the layer was put at the interface by hand. The potentials have no explicit long-range electrostatics. PET-MAD's energies favour large dipoles more than r²SCAN's do, so it probably exaggerates differences between layers. The slab's free faces can set its gap. The melt's height is fixed by an assumed volume for each oxide, which the added thickness mostly repeats.", "note": "This is one small glass. Its step scatters from glass to glass by 0.6 to 1.2 V, depending on the layer, so only the mean of many is a prediction. A state's shares are as the DFT code divides it among the atoms, and another division would give other shares.", "zero_of_the_shifts": "The blank only adds HfO₂ to HfO₂, which should shift nothing, yet its vacuum step lies 0.26 ± 0.05 V from that of the stack with no layer, for an unknown cause. So the zero of these shifts is unsure by about that much, and those from the blank were mostly more negative than the measured ones.", "threshold_shift_of_all_cells_V": {"mean": -0.654, "standard_error": 0.082, "cells": 128, "mean_from_the_stack_with_no_layer": -0.389}, "r2SCAN": {"vacuum_step_hafnia_less_silica_eV": -1.531, "slab_gap_eV": 4.404, "highest_filled_state_shares": {"O": 0.92, "Si": 0.04, "Hf": 0.0, "Li": 0.03, "Sc": 0.0}, "lowest_empty_state_shares": {"O": 0.33, "Si": 0.0, "Hf": 0.47, "Li": 0.0, "Sc": 0.19}, "threshold_shift_V": -0.171, "largest_force_left_eV_per_angstrom": 0.109, "dopants": {"Li": {"effective_coordination_number": 3.19, "oxygen_bond_angstrom": 1.981, "share_of_its_oxygens_on_Si": 0.38, "share_of_its_oxygens_on_Hf": 0.69}, "Sc": {"effective_coordination_number": 4.99, "oxygen_bond_angstrom": 2.097, "share_of_its_oxygens_on_Si": 0.47, "share_of_its_oxygens_on_Hf": 0.65}}, "Si_O_Si_bridges": 42, "oxygens_on_one_Si": 12, "O_O_bonds": 0}, "structure_from_the_learned_potentials": {"cell_angstrom": [10.5, 10.5, 28.0], "elements": "O O O O O Si Si Si Si O Si Si O O O O O O O O Si Si O O Si Si O O O O Si O O Si Si O O Si O O Si Si Si Si O Si O O O O O O Si Si O O O Si O O O O O Si O O O O O Si O O Hf O Hf Hf Hf Hf O O O O O O O O O O O Hf O O O O O O O O O O O O O O Hf Hf Hf O O O O O Hf Hf Hf O O O O O Hf Hf Hf Hf Hf Hf O Hf O Hf Hf O O O O O Hf Hf O O Hf O O O O O O O Li Li Sc Sc Li O Li Sc O Sc O O", "tags": "0110100111100100111001010110001111000011111110111000011100000000001110012211112111212112212221211212122112122121212112121221222211221111212221121111111111111111", "positions_angstrom": [[1.5, 6.109, 8.596], [0.154, 3.173, 10.81], [9.401, 9.105, 12.036], [9.453, 1.032, 5.269], [9.55, 5.031, 12.524], [4.208, 8.184, 6.274], [9.647, 2.476, 6.064], [9.758, 4.639, 14.096], [0.185, 9.189, 11.116], [3.876, 9.715, 10.982], [7.026, 4.04, 9.456], [3.072, 6.487, 8.462], [7.533, 4.379, 7.965], [9.773, 5.937, 15.116], [8.498, 3.562, 5.65], [2.8, 2.696, 7.588], [2.23, 1.741, 9.834], [1.758, 1.873, 12.444], [3.812, 8.014, 13.188], [9.347, 2.106, 7.627], [7.524, 4.675, 6.379], [9.696, 4.523, 10.978], [7.769, 8.031, 7.708], [5.892, 4.989, 13.97], [6.704, 9.218, 7.738], [0.14, 6.9, 8.985], [8.185, 4.231, 10.543], [3.265, 4.152, 5.504], [8.193, 6.123, 5.994], [9.105, 8.671, 5.468], [1.083, 1.811, 10.968], [4.072, 8.337, 17.951], [8.737, 0.75, 9.776], [7.421, 1.39, 10.564], [9.963, 10.041, 5.78], [0.976, 9.902, 5.261], [5.645, 8.907, 6.552], [2.952, 1.328, 8.453], [6.211, 0.331, 10.829], [4.389, 5.417, 17.88], [4.964, 5.989, 10.797], [3.021, 9.057, 12.214], [1.763, 0.954, 13.777], [4.61, 4.215, 13.197], [10.032, 5.798, 10.018], [2.338, 2.895, 6.031], [2.829, 0.057, 17.016], [3.768, 6.67, 9.928], [5.765, 4.953, 9.848], [3.351, 7.867, 7.627], [0.69, 3.065, 5.899], [9.98, 10.101, 7.402], [4.397, 5.188, 6.142], [5.023, 10.234, 9.912], [5.78, 9.061, 9.082], [4.149, 5.187, 11.988], [5.934, 4.643, 5.939], [2.359, 10.478, 5.876], [3.961, 5.355, 7.71], [3.424, 9.337, 5.454], [2.252, 0.192, 7.508], [2.692, 1.472, 5.281], [4.458, 0.77, 8.716], [8.807, 7.499, 6.601], [10.143, 7.243, 7.464], [4.354, 6.725, 5.527], [0.08, 8.343, 9.714], [6.707, 2.468, 9.574], [7.944, 1.861, 11.998], [9.003, 0.622, 8.184], [7.481, 0.161, 7.754], [1.593, 8.544, 11.7], [4.004, 4.995, 22.31], [5.154, 3.244, 22.735], [8.146, 8.54, 18.578], [6.832, 1.509, 18.419], [2.187, 8.673, 18.235], [7.141, 9.747, 15.352], [10.403, 3.254, 22.739], [4.692, 1.355, 18.339], [3.29, 3.049, 17.131], [3.545, 4.301, 14.458], [2.711, 3.252, 22.686], [1.583, 3.205, 19.094], [5.474, 4.995, 20.921], [6.432, 0.63, 16.715], [8.42, 2.477, 17.516], [5.473, 8.497, 20.919], [10.4, 10.253, 22.734], [9.291, 1.661, 15.788], [7.958, 10.251, 22.684], [8.0, 8.501, 20.727], [5.474, 1.498, 20.916], [7.033, 8.344, 16.928], [2.709, 10.248, 22.682], [7.818, 0.906, 14.394], [8.705, 3.452, 14.585], [2.753, 1.504, 20.727], [1.664, 5.139, 16.743], [2.751, 8.502, 20.722], [1.492, 10.351, 19.12], [5.151, 10.247, 22.732], [5.148, 6.745, 22.734], [0.513, 2.382, 16.545], [0.126, 6.455, 16.833], [1.339, 10.253, 21.209], [4.503, 1.136, 16.197], [8.002, 4.999, 20.729], [10.399, 6.75, 22.735], [7.004, 6.795, 19.011], [7.957, 6.754, 22.685], [0.71, 3.97, 14.153], [6.592, 3.248, 21.209], [2.69, 1.477, 18.548], [1.342, 3.254, 21.211], [1.579, 8.133, 16.328], [9.903, 8.007, 17.945], [8.003, 1.503, 20.728], [8.978, 10.223, 16.362], [7.961, 3.251, 22.686], [2.626, 4.913, 18.525], [4.001, 8.496, 22.307], [9.252, 8.5, 22.312], [7.732, 4.851, 18.429], [6.588, 6.747, 21.21], [9.255, 5.0, 22.313], [2.707, 6.752, 22.678], [4.007, 1.497, 22.31], [1.668, 6.714, 18.892], [1.954, 3.434, 15.542], [6.59, 10.249, 21.209], [0.223, 8.502, 20.922], [7.125, 10.184, 19.141], [6.545, 3.391, 19.126], [7.049, 8.357, 13.92], [9.618, 5.116, 17.962], [9.255, 1.502, 22.314], [5.476, 7.086, 17.383], [0.225, 1.506, 20.923], [2.752, 4.997, 20.725], [1.337, 6.751, 21.206], [4.946, 9.923, 15.171], [5.622, 2.684, 15.469], [0.223, 5.001, 20.92], [2.567, 10.042, 13.5], [0.282, 0.674, 14.389], [5.191, 2.811, 12.732], [6.728, 5.354, 16.821], [7.784, 8.245, 12.069], [10.3, 3.24, 18.057], [3.434, 8.639, 15.183], [5.09, 4.476, 15.928], [9.06, 0.365, 12.809], [0.461, 0.311, 10.911], [0.19, 9.603, 15.746], [6.974, 2.616, 13.627], [5.978, 6.989, 11.563], [5.648, 7.046, 13.545], [2.782, 1.67, 14.834], [4.719, 7.054, 15.528]]}, "structure_after_r2SCAN": {"cell_angstrom": [10.5, 10.5, 28.0], "elements": "O O O O O Si Si Si Si O Si Si O O O O O O O O Si Si O O Si Si O O O O Si O O Si Si O O Si O O Si Si Si Si O Si O O O O O O Si Si O O O Si O O O O O Si O O O O O Si O O Hf O Hf Hf Hf Hf O O O O O O O O O O O Hf O O O O O O O O O O O O O O Hf Hf Hf O O O O O Hf Hf Hf O O O O O Hf Hf Hf Hf Hf Hf O Hf O Hf Hf O O O O O Hf Hf O O Hf O O O O O O O Li Li Sc Sc Li O Li Sc O Sc O O", "tags": "0110100111100100111001010110001111000011111110111000011100000000001110012211112111212112212221211212122112122121212112121221222211221111212221121111111111111111", "positions_angstrom": [[1.5, 6.109, 8.596], [0.185, 3.193, 10.792], [9.491, 9.047, 12.011], [9.453, 1.032, 5.269], [9.678, 5.075, 12.48], [4.208, 8.184, 6.274], [9.647, 2.476, 6.064], [10.066, 4.734, 14.024], [0.288, 9.187, 11.129], [3.928, 9.726, 10.93], [7.063, 4.047, 9.456], [3.072, 6.487, 8.462], [7.533, 4.379, 7.965], [10.075, 6.061, 14.996], [8.498, 3.562, 5.65], [2.8, 2.696, 7.588], [2.22, 1.714, 9.822], [1.88, 1.927, 12.408], [3.988, 8.02, 13.116], [9.347, 2.106, 7.627], [7.524, 4.675, 6.379], [9.739, 4.556, 10.941], [7.769, 8.031, 7.708], [6.28, 5.041, 13.812], [6.704, 9.218, 7.738], [0.167, 6.935, 8.973], [8.208, 4.268, 10.56], [3.265, 4.152, 5.504], [8.193, 6.123, 5.994], [9.105, 8.671, 5.468], [1.117, 1.838, 10.98], [4.459, 8.498, 17.659], [8.776, 0.707, 9.774], [7.477, 1.392, 10.548], [9.963, 10.041, 5.78], [0.976, 9.902, 5.261], [5.645, 8.907, 6.552], [2.952, 1.328, 8.453], [6.26, 0.348, 10.816], [4.834, 5.565, 17.752], [5.062, 6.055, 10.712], [3.155, 9.061, 12.188], [2.063, 1.014, 13.73], [4.963, 4.271, 13.108], [10.022, 5.844, 9.988], [2.338, 2.895, 6.031], [3.227, 0.195, 16.803], [3.787, 6.678, 9.918], [5.792, 4.957, 9.787], [3.351, 7.867, 7.627], [0.69, 3.065, 5.899], [9.98, 10.101, 7.402], [4.397, 5.188, 6.142], [5.069, 10.258, 9.891], [5.804, 9.066, 9.084], [4.376, 5.263, 11.979], [5.934, 4.643, 5.939], [2.359, 10.478, 5.876], [3.961, 5.355, 7.71], [3.424, 9.337, 5.454], [2.252, 0.192, 7.508], [2.692, 1.472, 5.281], [4.458, 0.77, 8.716], [8.807, 7.499, 6.601], [10.143, 7.243, 7.464], [4.354, 6.725, 5.527], [0.221, 8.381, 9.699], [6.772, 2.472, 9.564], [8.097, 1.863, 11.938], [9.003, 0.622, 8.184], [7.481, 0.161, 7.754], [1.691, 8.582, 11.745], [4.482, 5.229, 22.081], [5.632, 3.478, 22.506], [8.61, 8.892, 18.201], [7.169, 1.703, 18.196], [2.596, 8.859, 18.061], [7.391, 9.828, 15.123], [10.882, 3.487, 22.51], [5.037, 1.553, 18.135], [3.713, 3.248, 16.92], [3.946, 4.394, 14.388], [3.19, 3.485, 22.457], [2.0, 3.425, 18.881], [5.953, 5.229, 20.692], [6.757, 0.694, 16.545], [8.84, 2.506, 17.365], [5.952, 8.731, 20.69], [10.879, 10.486, 22.505], [9.69, 1.683, 15.719], [8.437, 10.485, 22.456], [8.479, 8.734, 20.498], [5.953, 1.732, 20.687], [7.432, 8.447, 16.652], [3.187, 10.482, 22.453], [8.25, 0.962, 14.315], [9.106, 3.492, 14.545], [3.231, 1.737, 20.498], [2.1, 5.326, 16.542], [3.23, 8.736, 20.493], [1.896, 10.559, 18.902], [5.629, 10.481, 22.502], [5.627, 6.979, 22.505], [0.944, 2.485, 16.44], [0.526, 6.569, 16.659], [1.818, 10.487, 20.98], [4.871, 1.259, 16.001], [8.48, 5.233, 20.5], [10.878, 6.984, 22.506], [7.441, 7.045, 18.785], [8.436, 6.988, 22.456], [1.067, 4.167, 14.011], [7.071, 3.481, 20.98], [3.048, 1.686, 18.316], [1.821, 3.488, 20.982], [1.963, 8.273, 16.175], [10.335, 8.092, 17.786], [8.482, 1.737, 20.499], [9.304, 10.26, 16.459], [8.439, 3.485, 22.457], [3.047, 5.115, 18.331], [4.48, 8.73, 22.078], [9.73, 8.734, 22.084], [8.159, 5.124, 18.267], [7.067, 6.981, 20.981], [9.733, 5.234, 22.084], [3.186, 6.986, 22.449], [4.485, 1.731, 22.081], [2.11, 6.906, 18.713], [2.31, 3.583, 15.384], [7.068, 10.482, 20.98], [0.702, 8.736, 20.694], [7.484, 10.403, 18.931], [7.008, 3.619, 18.895], [7.223, 8.449, 13.699], [10.051, 5.208, 17.776], [9.734, 1.736, 22.085], [5.901, 7.228, 17.216], [0.703, 1.74, 20.694], [3.231, 5.231, 20.496], [1.816, 6.985, 20.977], [5.29, 10.062, 14.938], [6.075, 2.809, 15.389], [0.702, 5.235, 20.692], [2.845, 10.107, 13.446], [0.647, 0.675, 14.439], [5.528, 2.86, 12.66], [7.136, 5.522, 16.636], [7.838, 8.282, 11.842], [10.656, 3.341, 17.917], [3.786, 8.725, 15.108], [5.469, 4.591, 15.852], [9.235, 0.381, 12.59], [0.468, 0.343, 11.023], [0.524, 9.627, 15.678], [7.324, 2.734, 13.594], [6.113, 7.083, 11.379], [5.873, 7.084, 13.392], [3.133, 1.812, 14.66], [5.084, 7.13, 15.38]]}, "run_times": ["melt and quench of 2 cells with the learned potential PET-MAD, 64 runs (160 atoms): 2,253 to 5,041 s each on 4 vCPUs (AMD EPYC, Intel Xeon).", "r²SCAN relaxation, 128 runs (160 atoms): 98 to 742 s each on 16 vCPUs (AMD EPYC, Intel Xeon).", "HSE06 single point, 4 runs (160 atoms): 437 to 565 s each on 16 vCPUs (AMD EPYC)."]}